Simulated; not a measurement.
{"formula": "Zn2P2S6", "space_group": "C2/m", "property": "relaxed structure and ground state", "method": {"name": "PBE", "program": "dft", "in_general": "The crystal is relaxed with density functional theory in a plane-wave PAW code, using PBE, a GGA functional, with spin. DFT starts from a learned potential's guess (PET-MAD or PET-OMat) where that lies near the starting structure, and from the starting structure too where the guess goes far. A few collinear magnetic orders are tried wherever a moment survives, and the relaxation keeps the starting symmetry unless such an order lowers it. All this is at 0 K, for perfectly ordered crystals, without zero-point energy, spin–orbit coupling, a Hubbard U or long-range dispersion forces."}, "notes": ["Its formula, as written here, counts as 2 formula units."], "structure": {"cell": {"a": 6.012, "b": 10.416, "c": 7.761, "beta": 105.23}, "sites": [["Zn", "4g", 0, 0.1668, 0], ["P", "4i", 0.4497, 0, 0.8524], ["S", "4i", 0.2437, 0, 0.2159], ["S", "8j", 0.2383, 0.3351, 0.2157]], "relaxed_in": "PBE", "starting_structure": "a calculated one from the Materials Project", "before_relaxation": {"space_group": "C2/m", "cell": {"a": 6.011, "b": 10.41, "c": 7.493, "beta": 105.37}, "sites": [["Zn", "4g", 0, 0.167, 0], ["P", "4i", 0.4493, 0, 0.847], ["S", "4i", 0.245, 0, 0.2236], ["S", "8j", 0.2384, 0.3355, 0.2238]]}}, "values": {"volume_Å3_per_atom": 23.45, "density_g_per_cm3": 2.73, "formation_energy_eV_per_atom": -0.415, "band_gap_eV": 1.97, "least_direct_gap_eV": 2.39, "magnetic_order": "none"}, "notes_on_the_results": {"notes": ["Relaxed Zn₂P₂S₆ (its formula unit is taken as ZnPS₃): space group C2/m, 10 atoms in the primitive cell, 23.45 Å³ per atom, 2.73 g/cm³", "Neighbours: Zn has 6 S at 2.58 Å [ZnS₆ octahedron, angles 85 to 96°]. P has 3 S at 2.05 Å and 1 P at 2.21 Å. S1 has 1 P at 2.05 Å and 2 Zn at 2.58 Å. S2 has 1 P at 2.05 Å and 2 Zn at 2.58 Å. The shortest Zn–Zn distance is 3.47 Å.", "The strongest bonds, judged by their lengths, form layers, and the shortest contact between those is S–S at 4.67 Å.", "Formation energy: −0.415 eV per atom, from hcp Zn (space group P6_3/mmc), black P (space group Cmce; measured enthalpies usually start from red P or else from white P, which lies higher) and orthorhombic S₈ (space group Fddd).", "Magnetism: no moments survive from a start with parallel spins.", "Band gap (PBE): 1.97 eV, indirect, from a point near k = (0.33, 1, −0.4) to Γ. The least direct gap is 2.39 eV, at Γ. Here k is in the reciprocal axes of the conventional cell."]}, "run_times": {"this_calculation": ["PBE single point (10 atoms, 48 k-points, spin-polarised): 12 s on 4 vCPUs (AMD EPYC).", "PBE relaxation, 2 runs (10 atoms): 6 s (45 k-points, 3 steps) and 24 s (48 k-points, 13 steps) on 4 vCPUs (AMD EPYC).", "PBE relaxation (10 atoms, 180 k-points, 2 steps): 4 s on 16 vCPUs (AMD EPYC).", "PBE single point with band energies, 3 runs (10 atoms, 45 k-points): from 5 s (bands at 37 k-points) to 9 s (bands at 109 k-points) on 4 vCPUs (AMD EPYC), summing to 19 s.", "Together these used 5.1 vCPU-minutes."]}}